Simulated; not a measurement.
{"formula": "YTiF6", "space_group": "Immm", "property": "electronic permittivity and Born charges", "method": {"name": "HSE06 perturbation theory, with the ions held, on the structure from r²SCAN+U (U = 1.4 eV on Ti), in its magnetic order", "program": "dft", "known_error": "In our tests of HSE06 on 15 magnetic insulators, beside four in which it gave no value or didn't finish, the electronic permittivity was typically 6% from the measured one, and no crystal's mean error was much over 10%, except in two compounds of Eu, whose values were 20 and 51% too high."}, "notes": ["The indices and the reflectance, at normal incidence, hold well below the gap and above the vibrations, and the polarisability is by Clausius and Mossotti's relation. A single permittivity is a mean over directions, and the single index and the reflectance follow from the mean electronic permittivity. The principal indices are listed lowest first, and the birefringence is their spread.", "Tensors have x along a and y in the plane of a and b, and a Born tensor is that of the atom at its site's listed position, with a row for each direction of the field. An element's sites are numbered in the structure's order.", "The structure's stability wasn't tested in HSE06.", "The remaining notes are on the crystal's structure and ground state.", "In our tests on five chlorides and bromides, the gap in r²SCAN with a U was up to 1.5 eV too narrow. We have tested no fluoride, whose gap may be several eV too narrow.", "r²SCAN+U can choose the wrong magnetic order, or give one to a crystal that really has none.", "A U can give moments to a compound with one d electron that really has none, as it does the metal SrVO₃, and VO₂, whose ions really pair.", "With a U, an order of the d orbitals can distort a crystal far more than it really does."], "caution": "The crystal's structure or ground state is in some doubt; see the notes after the results.", "values": {"electronic_permittivity": 1.98, "refractive_index": 1.41, "principal_refractive_indices": [1.406, 1.407, 1.409], "birefringence": 0.002, "reflectance_below_the_gap": 0.029, "electronic_polarisability_Å3_per_formula_unit": 8.41, "electronic_permittivity_tensor": [[1.98, 0, 0], [0, 1.98, 0], [0, 0, 1.98]], "born_charges_e": [{"site": "Y", "mean": 3.84, "tensor": [[3.83, 0, 0], [0, 3.82, 0], [0, 0, 3.87]]}, {"site": "Ti", "mean": 3.61, "tensor": [[3.64, 0, 0], [0, 3.74, 0], [0, 0, 3.45]]}, {"site": "F1", "mean": -1.23, "tensor": [[-0.61, 0, 0], [0, -0.67, 0], [0, 0, -2.42]]}, {"site": "F2", "mean": -1.25, "tensor": [[-1.56, -0.91, 0], [-0.9, -1.55, 0], [0, 0, -0.62]]}]}, "structure": {"cell": {"a": 5.789, "b": 5.934, "c": 8.32}, "sites": [["Y", "2a", 0, 0, 0], ["Ti", "2c", 0.5, 0.5, 0], ["F", "4i", 0, 0, 0.2598], ["F", "8n", 0.2657, 0.26, 0]], "relaxed_in": "r²SCAN+U (U = 1.4 eV on Ti)", "starting_structure": "a calculated one from the Alexandria database"}, "ground_state": {"method": "r²SCAN+U", "program": "dft", "energy_above_hull_meV_per_atom": 56, "magnetic_order": "ferromagnetic", "kind_of_order_is_decided_in_this_method": false}, "notes_on_the_results": {"notes": ["The remaining notes are on the crystal's structure and ground state.", "The crystal's relaxation began in space group Fm-3m with 8 atoms in the primitive cell, and didn't keep that symmetry.", "The magnetic order is undecided, since the lowest states are too close to rank with confidence.", "The gap depends on the order: in r²SCAN+U and on the same k-points, another state, with opposed spins and no net moment, has a gap that is 0.07 eV wider."]}, "run_times": {"this_property": ["HSE06 single point (8 atoms, 3×3×3 k-mesh, spin-polarised): 34 s on 16 vCPUs (Intel Xeon).", "HSE06 DFPT permittivity and Born charges with their ground state (8 atoms, 3×3×3 k-mesh, further k-points of its own for the field's response, spin-polarised): 3.9 min on 16 vCPUs (Intel Xeon).", "Together these used 71 vCPU-minutes."]}}